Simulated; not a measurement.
{"formula": "Mg2SiO4", "space_group": "I-42d", "property": "band gap under pressure", "method": {"name": "r²SCAN, from cells of slightly less and more volume with the shape and atoms relaxed, at 0 K", "program": "dft", "known_error": "In our tests of r²SCAN on nine mostly stiff crystals without moments, the gap's dE/d ln V was on average 1.0 eV from the measured one and its dE/dP 7 meV per GPa, though a soft crystal's error per GPa can be many times that."}, "notes": ["The remaining notes are on the crystal's structure and ground state.", "The gap in r²SCAN is typically 20 to 30% too narrow, by our tests."], "caution": "Some of these results are doubtful; see the notes after them.", "values": {"gap_slope_with_pressure_meV_per_GPa": 213, "gap_slope_with_log_volume_eV": -10.9, "least_direct_gap_slope_with_log_volume_eV": -13.1, "hydrostatic_bulk_modulus_GPa": 50.9}, "measured": ["Measured on Mg2SiO4 (orthorhombic): bulk modulus 129 GPa (single crystal, adiabatic, ultrasonic).", "Measured on Mg2SiO4 (orthorhombic): bulk modulus 128 GPa (single crystal, adiabatic, ultrasonic).", "Measured on Mg2SiO4 (Pnma): bulk modulus 127 GPa."], "structure": {"cell": {"a": 6.933, "c": 6.442}, "sites": [["Mg", "8d", 0.3146, 0.25, 0.125], ["Si", "4a", 0, 0, 0], ["O", "16e", 0.016, 0.1992, 0.8652]], "relaxed_in": "r²SCAN", "starting_structure": "a calculated one from the Alexandria database"}, "ground_state": {"method": "r²SCAN", "program": "dft", "energy_above_hull_meV_per_atom": 59, "band_gap_eV": 5.35, "magnetic_order": "none"}, "notes_on_the_results": {"notes": ["With 0.5% less and more volume (steps of 0.005 in ln V), and the shape and atoms relaxed, the pressure changes by +0.258 and −0.251 GPa, which is a bulk modulus of 50.9 GPa. Each 1% of volume changes a by 0.18% and c by 0.63%.", "The r²SCAN gap changes by +54.2 meV when squeezed and by −54.4 meV when stretched, so dE/d ln V is −10.86 eV and dE/dP is 213.2 meV per GPa.", "The least direct gap changes by +65.5 meV when squeezed and by −65.7 meV when stretched, so its dE/d ln V is −13.13 eV and its dE/dP is 257.7 meV per GPa.", "The usual steps of 2%, with a looser tolerance on the forces, were set aside, since their modulus differed from the one that their energies imply. The cause may be numerical, but these results may also hold only for small changes of volume.", "Its elastic constants give a hydrostatic bulk modulus of 54.4 GPa instead, so the modulus and any slopes are rough.", "The three cells that give the values were all relaxed in the DFT code. The run times, inputs and messages also cover those of the larger steps.", "The remaining notes are on the crystal's structure and ground state.", "The crystal lies 59 meV per atom above another structure of this formula, a measured one (COD 9014297) in space group Pnma."]}, "run_times": {"this_property": ["r²SCAN relaxation in a fixed cell, 5 runs (14 atoms, 256 k-points): from 7 s (3 steps) to 12 s (5 steps) on 16 vCPUs (Intel Xeon), summing to 51 s.", "r²SCAN single point with band energies, 3 runs (14 atoms, 4×4×4 k-mesh, bands at 40 k-points): 18 to 19 s each on 4 vCPUs (Intel Xeon), summing to 55 s.", "r²SCAN relaxation in a fixed cell, 5 runs (14 atoms, 256 k-points): from 26 s (3 steps) to 39 s (5 steps) on 4 vCPUs (Intel Xeon), summing to 2.8 min.", "r²SCAN single point with band energies, 3 runs (14 atoms, 4×4×4 k-mesh, bands at 40 k-points): 16 to 20 s each on 4 vCPUs (Intel Xeon), summing to 55 s.", "Together these used 32 vCPU-minutes."]}}